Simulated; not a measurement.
{"material": "amorphous Ge₉Se₇₅S₁₆", "nominal_atomic_percent": {"Ge": 9.0, "S": 16.0, "Se": 75.0}, "how_its_cells_were_made": "A learned potential (a NEP) cooled 6 melts of about 100 atoms (starting temperature 1200 K) at 0.7 K/ps, under 0.3 GPa, and another, PET-MAD, annealed them. VASP, in r²SCAN+rVV10 without spin, then relaxed each glass's atoms and volume at 0 K. The melts were cooled under a load, which was chosen to bring six trial glasses near their measured densities. So fast a quench leaves more disorder than a real glass has, and the composition may really crystallise or unmix.", "cell": "Number 2 of 6. One cell's values scatter about the glass's.", "atoms_in_the_cell": {"Ge": 9, "S": 16, "Se": 75}, "structure": {"method": "A learned potential's quench, last relaxed in r²SCAN+rVV10 by our DFT code.", "cubic_cell_side_angstrom": 14.623, "positions_angstrom": {"Ge": [[12.51, 11.96, 8.55], [10.49, 14.26, 6.95], [2.91, 12.74, 0.57], [10.54, 1.46, 4.17], [3.25, 1.14, 6.41], [7.46, 2.48, 11.82], [0.84, 1.01, 8.97], [1.04, 3.81, 6.64], [2.85, 9.26, 0.06]], "S": [[1.64, 4.99, 13.81], [1.44, 10.47, 13.36], [10.43, 11.19, 8.86], [4.24, 14.56, 0.53], [14.41, 4.38, 1.96], [9.78, 6.35, 7.82], [6.24, 6.15, 5.83], [9.3, 14.48, 5.07], [5.77, 10.84, 6.08], [4.78, 4.49, 0.15], [11.02, 11.75, 13.27], [3.01, 12.61, 5.07], [10.59, 7.45, 6.31], [5.32, 0.4, 5.95], [13.22, 13.18, 10.29], [2.46, 12.23, 13.04]], "Se": [[9.04, 2.56, 2.67], [6.4, 3.04, 0.7], [1.2, 6.22, 12.05], [3.37, 1.08, 2.24], [2.32, 11.07, 6.45], [9.06, 10.89, 13.84], [4.02, 10.82, 1.4], [8.84, 0.6, 11.28], [7.28, 11.86, 4.9], [8.33, 6.97, 12.12], [5.85, 12.65, 13.01], [12.13, 6.81, 12.39], [1.4, 4.99, 8.66], [5.96, 14.03, 11.11], [7.71, 4.05, 10.07], [13.36, 3.24, 0.44], [1.14, 7.91, 6.52], [1.63, 14.33, 5.4], [12.44, 8.97, 11.55], [9.48, 6.84, 4.47], [12.93, 8.09, 3.6], [2.58, 3.1, 13.09], [12.0, 0.75, 13.09], [0.97, 13.21, 1.88], [14.34, 1.84, 7.03], [11.94, 8.01, 1.5], [14.43, 2.25, 10.69], [6.71, 11.03, 9.54], [11.31, 2.98, 5.84], [8.86, 8.56, 10.46], [1.13, 0.93, 1.62], [5.91, 9.33, 12.78], [12.37, 11.51, 0.37], [4.38, 7.79, 13.54], [3.36, 6.88, 2.63], [10.23, 4.52, 2.12], [8.02, 7.52, 8.55], [13.87, 10.02, 8.37], [5.5, 12.15, 7.89], [1.54, 7.81, 1.43], [12.57, 13.23, 6.53], [6.36, 1.69, 7.45], [1.06, 9.66, 4.96], [7.81, 3.02, 6.13], [9.41, 13.18, 8.78], [6.44, 4.25, 4.72], [3.4, 7.2, 6.2], [3.19, 1.22, 8.8], [4.5, 8.3, 7.91], [10.77, 14.0, 1.58], [9.33, 10.9, 5.63], [0.66, 13.31, 9.51], [7.72, 12.75, 14.42], [3.02, 3.31, 5.47], [0.88, 1.54, 12.65], [12.35, 0.36, 3.07], [12.18, 8.63, 9.2], [3.52, 4.63, 1.97], [10.6, 1.85, 7.82], [5.27, 1.57, 11.78], [7.98, 3.8, 13.79], [10.4, 10.86, 3.49], [4.3, 6.79, 9.82], [12.54, 10.41, 4.23], [10.9, 1.75, 11.27], [9.49, 5.14, 11.2], [13.72, 5.49, 11.29], [3.78, 4.76, 8.93], [14.31, 5.21, 5.26], [10.31, 1.11, 0.12], [7.33, 7.69, 4.63], [13.57, 3.45, 3.88], [11.29, 4.32, 0.05], [13.33, 9.34, 0.15], [4.9, 9.87, 10.65]]}}, "density": {"method": "The volume that VASP's r²SCAN+rVV10 gave after the learned potential's quench.", "known_error": "It was about 4% under the measured density in 32 chalcogenide glasses and films.", "g_per_cm3": 3.77}, "thermal_conductivity": {"method": "Calculated by the harmonic theory of Allen and Feldman, in r²SCAN+rVV10 without spin, by our plane-wave PAW DFT code. That relaxed the cell's atoms again at its volume, to 0.003 eV/Å, and found its force constants by perturbation theory, at 300 eV and Γ. They were interpolated to 4×4×4 wavevectors, with the long-ranged forces of the Born charges. A mode's diffusivity sums its couplings to the others by the heat flux, and we gave that sum's delta function a Gaussian's standard deviation of 0.39 meV, which is four spacings of the lower half of the modes. The modes have Bose–Einstein statistics, and the structure is frozen at every temperature. Anharmonicity, the long free paths of sound waves, any electrons' heat and a film's interfaces are left out.", "known_error": "It usually reads low, and it failed its check on changes. For about 35 chalcogenide glasses and films at room temperature, it gave a median of about 0.75 of the measured value, and 0.6 to 1.15 for eight in ten. Most bulk selenides read about 0.7, as did Ge₂Sb₂Te₅, the best-measured film, while one laboratory's films and two Te-rich glasses mostly read high. It followed the changes among bulk Ge–Ga–Se glasses, but among like tellurides it did worse than assuming none. Other temperatures are unchecked, and many such glasses soften or crystallise below 600 K.", "at_300_k_w_per_m_k": 0.115, "along_x_y_and_z_at_300_k_w_per_m_k": [0.112, 0.136, 0.0982], "by_temperature_w_per_m_k": {"100 K": 0.108, "150 K": 0.112, "200 K": 0.114, "250 K": 0.115, "300 K": 0.115, "400 K": 0.116, "500 K": 0.116, "600 K": 0.116}}, "dielectric_response": {"method": "Perturbation theory in r²SCAN+rVV10 by our DFT code, on one shifted k-point, with the ions' part from the harmonic modes at Γ. One soft mode can dominate that part in a cell.", "known_error": "These weren't checked against measurements, and defect levels in a quenched cell's gap can inflate them. In 99 chalcogenide cells the electronic constant was a median 6% above that of a method in VASP, and the static one 9%.", "electronic_dielectric_constant": 6.2, "static_dielectric_constant": 7.48, "mean_born_charges_e": {"Ge": 2.32, "S": -0.49, "Se": -0.17}}, "run_times": ["r²SCAN+rVV10 relaxation, perturbation theory with a field and Allen–Feldman sums in our DFT code (100 atoms): 930 s on 16 vCPUs (AMD EPYC)."]}